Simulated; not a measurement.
{"material": "amorphous Si₀.₆Nb₀.₄O₂.₂ on 4H-SiC", "family": "amorphous insulators on GaN and silicon carbide", "design": {"channel": "4H-SiC", "host": "Si", "guest": "Nb", "share": 0.4, "nitrogen": 0}, "what": "one cell of amorphous Si₀.₆Nb₀.₄O₂.₂", "formula": "Nb14O77Si21", "method": "Quenched from the melt with the learned potential PET-MAD, which also gave the vibrations, and relaxed with its cell in r²SCAN (our DFT code). The gap with vibrations is from one snapshot, so its difference from the gap at rest is noisy. A gap is at Γ. It passes over one filled level for every 20 anions, and up to as many empty ones that are spread over fewer than ten atoms. The optical permittivity is from r²SCAN in VASP.", "check_against_measurements": {"summary": "Barriers for holes were compared with 18 photoemission values from three groups, mostly of simple oxides on GaN. A change of insulator within one group's values was 0.63 eV off, against 1.03 eV for predicting no change, but among the metal oxides alone it was hardly better than predicting no change. Barriers for electrons failed the same check (1.6 eV off, no better than no change), and oxynitrides, the interface's own dipole and the other properties are unchecked.", "properties": {"barrier for holes": {"bar": "missed, with an error in a change of 0.63 eV, where 0.5 was allowed and predicting no change gives 1.03", "least_change_taken_as_resolved": "0.65 eV"}}, "failed": {"barrier for electrons": "an error in a change of 1.63 eV, against a bar of 0.50 and 1.60 for predicting no change"}}, "known_limit": "Against 12 measured cases on GaN and SiC, ten of this method's conduction edges were within about 0.8 eV, as often high as low. MgO's was about 3 eV too low, and that of an oxide of Al and Ti 1.5 eV too high. So a change in the barrier for electrons between insulators was no better than predicting none.", "caveats": ["By our own rule, a cell is partly crystallised if its cations' strongest Bragg peak is over half a perfect crystal's. Glassy ones have 0.15 to 0.4 of it, and some lie between.", "The hybrid's gaps of these glasses can miss those of real films by about 2 eV either way. Silica's is 9.9 eV against a measured 8.9 (Afanas'ev and Stesmans, 2000), and MgO's barriers on GaN are 2.3 eV for holes and 0.1 for electrons, against a measured 1.2 and 2.8 (Supardan and colleagues, 2019)."], "quench_ps": 13.8, "partly_crystallised": false, "density_g_cm3": 2.903, "optical_permittivity_zz": 2.801, "gap_ev": {"r2scan": 3.586, "hse06": 4.654, "dielectric_dependent_pbe0": 6.45, "dielectric_dependent_pbe0_with_vibrations": 6.127}, "cations": {"Nb": {"anions_around": 5.357, "median_bond_angstrom": 1.947}, "Si": {"anions_around": 4.048, "median_bond_angstrom": 1.617}}, "largest_force_left_ev_angstrom": 0.043, "structure_from_learned_potential": {"lattice_angstrom": [[12.129, 0.0, 0.0], [0.0, 12.129, 0.0], [0.0, 0.0, 12.129]], "sites_fractional": [["O", 0.5188, 0.2395, 0.8419], ["Nb", 0.9004, 0.9105, 0.5714], ["Nb", 0.2871, 0.9377, 0.0556], ["Nb", 0.8743, 0.6152, 0.5214], ["Si", 0.5619, 0.9207, 0.9866], ["O", 0.4059, 0.5219, 0.6318], ["O", 0.7242, 0.1898, 0.8772], ["O", 0.1641, 0.9563, 0.9744], ["Si", 0.1441, 0.684, 0.0534], ["O", 0.0855, 0.4207, 0.3273], ["O", 0.4725, 0.6612, 0.9798], ["O", 0.9954, 0.2094, 0.0714], ["Si", 0.9179, 0.7934, 0.0088], ["O", 0.088, 0.7262, 0.7377], ["O", 0.5038, 0.4711, 0.4419], ["O", 0.2669, 0.2926, 0.173], ["O", 0.705, 0.754, 0.2499], ["O", 0.9468, 0.8933, 0.9247], ["O", 0.9464, 0.9723, 0.7135], ["Nb", 0.3806, 0.6718, 0.6509], ["Si", 0.4857, 0.0171, 0.4541], ["Si", 0.646, 0.9744, 0.6494], ["Nb", 0.7325, 0.5989, 0.2217], ["Nb", 0.6544, 0.2125, 0.3807], ["O", 0.6706, 0.2655, 0.2427], ["O", 0.8585, 0.623, 0.3774], ["O", 0.4645, 0.278, 0.3711], ["O", 0.7879, 0.488, 0.8888], ["O", 0.9018, 0.291, 0.2404], ["Nb", 0.1919, 0.3284, 0.3143], ["O", 0.844, 0.7652, 0.569], ["Si", 0.3, 0.7187, 0.2267], ["O", 0.3006, 0.7377, 0.3587], ["O", 0.3146, 0.6028, 0.8237], ["O", 0.3166, 0.0746, 0.1176], ["O", 0.7647, 0.994, 0.5926], ["Si", 0.7244, 0.8634, 0.1772], ["O", 0.0512, 0.8628, 0.5639], ["O", 0.4393, 0.7439, 0.5267], ["O", 0.3996, 0.2372, 0.014], ["Si", 0.9889, 0.192, 0.2027], ["O", 0.754, 0.9595, 0.264], ["Si", 0.8226, 0.6091, 0.8495], ["Si", 0.7153, 0.3884, 0.6077], ["O", 0.6537, 0.852, 0.7001], ["O", 0.4876, 0.4386, 0.2138], ["O", 0.5943, 0.433, 0.6399], ["O", 0.5136, 0.4194, 0.977], ["Si", 0.6244, 0.7629, 0.7928], ["Si", 0.0452, 0.6019, 0.7116], ["O", 0.3358, 0.3734, 0.8549], ["O", 0.0432, 0.1297, 0.8674], ["O", 0.9085, 0.9637, 0.4238], ["O", 0.4258, 0.8937, 0.9777], ["O", 0.3136, 0.4359, 0.3412], ["Si", 0.4814, 0.4326, 0.5695], ["O", 0.9397, 0.2952, 0.8925], ["O", 0.7873, 0.1351, 0.3848], ["O", 0.8647, 0.688, 0.9479], ["O", 0.1627, 0.9477, 0.7478], ["O", 0.3197, 0.5014, 0.0287], ["O", 0.2696, 0.8776, 0.5282], ["O", 0.4209, 0.3136, 0.5745], ["O", 0.246, 0.7561, 0.9897], ["O", 0.6255, 0.5837, 0.1204], ["O", 0.7065, 0.4662, 0.2946], ["O", 0.033, 0.7571, 0.0651], ["Nb", 0.787, 0.3711, 0.1818], ["Si", 0.3767, 0.2368, 0.4741], ["Si", 0.4425, 0.4132, 0.3351], ["O", 0.0994, 0.1985, 0.2708], ["O", 0.6115, 0.0686, 0.7367], ["O", 0.1253, 0.5079, 0.7612], ["O", 0.4286, 0.9162, 0.3892], ["O", 0.7173, 0.6689, 0.7926], ["O", 0.9289, 0.0753, 0.2306], ["Nb", 0.1789, 0.8263, 0.6479], ["Si", 0.4427, 0.3207, 0.9195], ["Si", 0.8475, 0.0306, 0.3248], ["O", 0.9177, 0.5953, 0.7562], ["O", 0.6156, 0.9022, 0.1074], ["O", 0.6207, 0.8321, 0.9071], ["O", 0.2495, 0.2524, 0.4461], ["O", 0.5743, 0.0471, 0.9472], ["O", 0.5705, 0.0824, 0.3737], ["O", 0.7603, 0.333, 0.0397], ["O", 0.7755, 0.3396, 0.7149], ["O", 0.0184, 0.5898, 0.5764], ["O", 0.5041, 0.7092, 0.7679], ["O", 0.3231, 0.8016, 0.7474], ["Si", 0.0645, 0.234, 0.9581], ["Nb", 0.7989, 0.3294, 0.8761], ["Nb", 0.0421, 0.9823, 0.8383], ["Si", 0.3574, 0.8187, 0.4466], ["O", 0.8289, 0.8394, 0.0965], ["O", 0.2929, 0.8489, 0.1808], ["O", 0.8433, 0.5191, 0.1471], ["O", 0.6904, 0.2999, 0.5066], ["O", 0.7851, 0.4942, 0.5604], ["O", 0.1879, 0.664, 0.1777], ["Nb", 0.3692, 0.7244, 0.8913], ["Nb", 0.4589, 0.53, 0.0843], ["O", 0.3998, 0.1084, 0.4978], ["O", 0.5515, 0.9683, 0.5571], ["Nb", 0.2132, 0.4705, 0.8931], ["O", 0.4041, 0.6493, 0.1869], ["Si", 0.6048, 0.137, 0.8515], ["Si", 0.2881, 0.2046, 0.078], ["O", 0.1872, 0.1839, 0.9958], ["O", 0.1261, 0.5794, 0.9759], ["O", 0.1203, 0.3585, 0.936], ["O", 0.2394, 0.6769, 0.6]]}, "structure_after_r2scan": {"lattice_angstrom": [[12.169, 0.061, -0.351], [0.061, 12.186, -0.159], [-0.351, -0.159, 12.058]], "sites_fractional": [["O", 0.5105, 0.233, 0.8444], ["Nb", 0.8935, 0.9099, 0.574], ["Nb", 0.2944, 0.9334, 0.0555], ["Nb", 0.8694, 0.615, 0.5282], ["Si", 0.5637, 0.9214, 0.9841], ["O", 0.4085, 0.5218, 0.6298], ["O", 0.7202, 0.1941, 0.8754], ["O", 0.1668, 0.9574, 0.9712], ["Si", 0.1461, 0.6885, 0.0449], ["O", 0.0876, 0.4346, 0.2983], ["O", 0.4744, 0.658, 0.9838], ["O", 0.0002, 0.2037, 0.0778], ["Si", 0.9222, 0.8023, 0.0032], ["O", 0.0972, 0.7176, 0.7406], ["O", 0.5085, 0.4724, 0.4461], ["O", 0.2752, 0.2866, 0.1804], ["O", 0.7274, 0.7553, 0.2355], ["O", 0.9483, 0.8953, 0.9145], ["O", 0.9484, 0.9751, 0.7079], ["Nb", 0.3798, 0.6717, 0.6435], ["Si", 0.4758, 0.0218, 0.4481], ["Si", 0.6359, 0.968, 0.6488], ["Nb", 0.7423, 0.5967, 0.2265], ["Nb", 0.6486, 0.2108, 0.3771], ["O", 0.6647, 0.2623, 0.2399], ["O", 0.8492, 0.6214, 0.3817], ["O", 0.4605, 0.2824, 0.3685], ["O", 0.7956, 0.4904, 0.8858], ["O", 0.8994, 0.2905, 0.2419], ["Nb", 0.1949, 0.3427, 0.3086], ["O", 0.8368, 0.7627, 0.5749], ["Si", 0.3034, 0.7177, 0.2258], ["O", 0.2949, 0.7386, 0.3573], ["O", 0.3096, 0.5931, 0.8236], ["O", 0.3252, 0.0702, 0.12], ["O", 0.7526, 0.9797, 0.5932], ["Si", 0.7369, 0.8676, 0.1705], ["O", 0.0411, 0.8438, 0.5632], ["O", 0.4369, 0.7485, 0.5274], ["O", 0.4012, 0.233, 0.019], ["Si", 0.9916, 0.1946, 0.2099], ["O", 0.763, 0.9625, 0.2629], ["Si", 0.8254, 0.6111, 0.8471], ["Si", 0.7187, 0.3888, 0.6081], ["O", 0.6354, 0.8466, 0.6971], ["O", 0.4895, 0.4384, 0.216], ["O", 0.6034, 0.4394, 0.6471], ["O", 0.5079, 0.415, 0.9814], ["Si", 0.6199, 0.7589, 0.7914], ["Si", 0.0454, 0.5971, 0.7149], ["O", 0.3272, 0.3635, 0.8574], ["O", 0.043, 0.1304, 0.8685], ["O", 0.9109, 0.9728, 0.4339], ["O", 0.4283, 0.8952, 0.9777], ["O", 0.3167, 0.4504, 0.3354], ["Si", 0.4893, 0.4352, 0.573], ["O", 0.9379, 0.2929, 0.9033], ["O", 0.7845, 0.1386, 0.3872], ["O", 0.8677, 0.6924, 0.9479], ["O", 0.1598, 0.9428, 0.7463], ["O", 0.3173, 0.5036, 0.0279], ["O", 0.2617, 0.8754, 0.5307], ["O", 0.4371, 0.3137, 0.5764], ["O", 0.2474, 0.7568, 0.9852], ["O", 0.6243, 0.5788, 0.1277], ["O", 0.7118, 0.4633, 0.2965], ["O", 0.0404, 0.7681, 0.0605], ["Nb", 0.7794, 0.3669, 0.184], ["Si", 0.378, 0.2461, 0.4721], ["Si", 0.4434, 0.4178, 0.335], ["O", 0.1036, 0.2088, 0.2809], ["O", 0.6097, 0.0657, 0.7361], ["O", 0.1194, 0.4963, 0.7613], ["O", 0.4124, 0.9193, 0.3872], ["O", 0.7173, 0.6691, 0.7884], ["O", 0.9356, 0.0802, 0.2431], ["Nb", 0.1724, 0.8192, 0.6449], ["Si", 0.4374, 0.3137, 0.9233], ["Si", 0.8521, 0.0375, 0.3303], ["O", 0.9181, 0.6002, 0.7549], ["O", 0.6216, 0.9049, 0.1059], ["O", 0.6204, 0.8302, 0.9063], ["O", 0.2523, 0.2785, 0.4505], ["O", 0.5778, 0.0457, 0.9449], ["O", 0.5633, 0.0816, 0.3724], ["O", 0.7523, 0.338, 0.0365], ["O", 0.7825, 0.3346, 0.7135], ["O", 0.0151, 0.5845, 0.5779], ["O", 0.5018, 0.699, 0.7708], ["O", 0.3242, 0.7937, 0.7471], ["Si", 0.0642, 0.2332, 0.966], ["Nb", 0.7985, 0.3309, 0.877], ["Nb", 0.049, 0.9829, 0.8417], ["Si", 0.3497, 0.8227, 0.4483], ["O", 0.8378, 0.8558, 0.0882], ["O", 0.3011, 0.8466, 0.1791], ["O", 0.8424, 0.5134, 0.1507], ["O", 0.6852, 0.3016, 0.5046], ["O", 0.7861, 0.4923, 0.563], ["O", 0.1923, 0.6637, 0.1698], ["Nb", 0.3666, 0.7139, 0.8891], ["Nb", 0.4625, 0.5309, 0.0876], ["O", 0.3916, 0.1161, 0.4863], ["O", 0.5387, 0.9715, 0.5544], ["Nb", 0.2098, 0.4643, 0.898], ["O", 0.4087, 0.6487, 0.1923], ["Si", 0.6027, 0.1356, 0.8514], ["Si", 0.2944, 0.1999, 0.0827], ["O", 0.1884, 0.1809, 0.0011], ["O", 0.1216, 0.5842, 0.966], ["O", 0.1195, 0.3575, 0.9483], ["O", 0.2371, 0.6733, 0.5907]]}, "run_times": ["r²SCAN and HSE06 on the channel's crystal in our DFT code (8 atoms): 8 s on 16 vCPUs (Intel Xeon).", "melt, quench and vibrations of the glass with PET-MAD, 6 runs (112 atoms): 2,250 to 2,415 s each on 4 vCPUs (AMD EPYC).", "r²SCAN relaxation of the glass in our DFT code, 6 runs (112 atoms): 151 to 645 s each on 16 vCPUs (AMD EPYC, Intel Xeon).", "levels of the glass in our DFT code, once with HSE06 and twice with dielectric-dependent PBE0, 6 runs (112 atoms): 336 to 1,456 s each on 16 vCPUs (AMD EPYC, Intel Xeon).", "melt and quench of the insulator on the channel with PET-MAD, 10 runs (276 atoms): 1,371 to 2,962 s each on 16 vCPUs (AMD EPYC).", "r²SCAN relaxation of the stack in our DFT code, 10 runs (372 atoms): 212 to 426 s each on 16 vCPUs (Intel Xeon)."]}